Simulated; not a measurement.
{"formula": "Au(AsF6)2", "space_group": "P-1", "property": "Mössbauer parameters", "of": {"nucleus": "197Au"}, "method": {"name": "r²SCAN+rVV10", "program": "dft", "known_error": "Those of linear gold(I) were 11 to 38% too small, and those of square-planar gold(III) up to 1.9 mm/s off, most of all where the measured one is near zero. These runs use the DFT code's usual PAW data, as the ground state did."}, "notes": ["The hyperfine field rests on the calculated magnetic order, leaves out its orbital and dipolar parts, which can be as large, and isn't given as a value. It has hardly been tested at this nucleus, and may be several times off.", "Spin–orbit coupling is left out, which can move the gradients at and beside Au. In our tests it moved some heavy elements' by next to nothing, and Bi's in Bi₂Se₃ by over half.", "The gradients are those of the magnetic state, whose order, uneven filling of the orbitals or slight distortion can give a site a gradient or an asymmetry that the structure's symmetry forbids.", "The line was fitted to shifts from −1.47 to +2.45 mm/s, so one outside that range may be further off.", "The remaining notes are on the crystal's structure and ground state.", "Without a U, the gap in r²SCAN+rVV10 of a compound with moments on an open d shell can be several times too narrow.", "With spin–orbit coupling a gap in r²SCAN+rVV10 is usually too narrow, so it needn't be nearer the real one than the gap without.", "r²SCAN+rVV10 can choose the wrong magnetic order, or give one to a crystal that really has none."], "caution": "The crystal's structure or ground state is in some doubt; see the notes after the results.", "structure": {"cell": {"a": 5.063, "b": 5.093, "c": 8.303, "alpha": 76.29, "beta": 88.09, "gamma": 69.66}, "sites": [["Au", "1a", 0, 0, 0], ["As", "2i", 0.2457, 0.5325, 0.7307], ["F", "2i", 0.103, 0.2685, 0.2621], ["F", "2i", 0.1764, 0.2999, 0.6371], ["F", "2i", 0.2129, 0.2997, 0.9349], ["F", "2i", 0.2948, 0.7603, 0.5586], ["F", "2i", 0.3173, 0.744, 0.8645], ["F", "2i", 0.4003, 0.6683, 0.2375]], "relaxed_in": "r²SCAN+rVV10", "starting_structure": "a guess, made by putting other elements into another crystal's structure, and relaxing or resizing it with learned potentials"}, "values": {"sites": {"Au": {"isomer_shift_mm_per_s": null, "quadrupole_splitting_mm_per_s": -2.99, "Vzz_1e21_V_per_m2": -28.1, "asymmetry": 0.16, "Vzz_axis": "at 87° to its shortest bond (to F)", "contact_hyperfine_field_T": null}}}, "ground_state": {"method": "r²SCAN+rVV10", "program": "dft", "energy_above_hull_meV_per_atom": 0, "magnetic_order": "antiferromagnetic"}, "notes_on_the_results": {"notes": ["The parameters are for atoms at rest. Velocities are for the γ ray of 77.3 keV. The splitting has the sign of eQVzz, for the ground level's tabulated quadrupole moment Q of +547 mb (Stone, IAEA, INDC(NDS)-0833, 2021).", "At Au the isomer shift comes out as −6.59 mm/s.", "At Au the calculation gives a contact hyperfine field of size 160.2 T.", "By Löwdin's projections in the DFT code, Au's d orbitals hold 9.22 electrons, and dxy + dx²−y² − (dxz + dyz)/2 − dz² is −0.64, with z along the axis of Vzz. These counts move charge from anions to cations, so they compare only between sites with like neighbours, and to about 0.03 electron. A positive imbalance makes Vzz more positive, but uneven p orbitals, which aren't counted, often outweigh it.", "The isomer shift is against a source in Pt, from the density at the nucleus by a straight line that is fitted to the measured shifts of 12 sites. It misses those by nearly a fifth of their range, so the shift isn't given as a value.", "The remaining notes are on the crystal's structure and ground state.", "The ground state's band edges weren't searched for again with spin–orbit coupling, so its gap with that may be too wide."]}, "run_times": {"this_property": ["r²SCAN+rVV10 single point with electric field gradients (30 atoms, 112 k-points, spin-polarised): 2.4 min on 16 vCPUs (Intel Xeon).", "r²SCAN+rVV10 single point (30 atoms, 112 k-points, spin-polarised): 87 s on 16 vCPUs (AMD EPYC).", "Together these used 61 vCPU-minutes."]}}